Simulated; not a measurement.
{"formula": "BaAu2Sn4", "space_group": "P4_2/mnm", "property": "relaxed structure and formation energy", "method": {"name": "r²SCAN", "program": "dft", "known_error": "On alloys and other crystals with few anions or none in our tests, it missed measured formation enthalpies by 0.05 eV per atom and volumes by 1.5% on average. Its competing phases and elements may have used any of our builds. Put on one zero, their energies agreed within 0.13 meV per atom in nine of ten, but about one magnetic run in fifty ended in another state."}, "notes": ["A learned potential took the relaxation's first steps, and DFT finished it. No distortion of lower symmetry was looked for, except any that an order of spins or orbitals brings, so the crystal may be unstable against one.", "The values with spin–orbit coupling rest on a further run, with no atom moved. All the others leave it out.", "The hull is built from a list of measured and predicted phases of these elements, in the same method. Most of those were relaxed by a learned potential and then loosely by DFT, which in a few left the potential's cell as it was.", "In our tests the cohesive energies of 22 transition metals missed by 0.4 eV per atom on average, and a compound carries its elements' errors in proportion.", "The states at the Fermi level are averaged over about 0.1 eV.", "The formation energy is relative to bcc Ba, fcc Au and grey Sn.", "Our list of phases has no other structure of this formula, so none was compared.", "r²SCAN puts grey tin, the reference for Sn, about 0.1 eV per atom too far below white tin, the metal (against the real difference in Mehl et al., arXiv:2010.07168). So a metal's formation energy can be about 0.1 eV too high for each Sn atom, as our fit to measured intermetallics also finds, with a wide scatter. That changes its energy above the hull only where elemental Sn is a competing phase."], "structure": {"cell": {"a": 8.966, "c": 4.617}, "sites": [["Ba", "2a", 0, 0, 0], ["Au", "4f", 0.2856, 0.2856, 0], ["Sn", "8i", 0.1716, 0.5806, 0]], "relaxed_in": "r²SCAN", "before_relaxation": {"source": "a calculated one from the Alexandria database", "space_group": "P4_2/mnm", "cell": {"a": 9.047, "c": 4.664}, "sites": [["Ba", "2a", 0, 0, 0], ["Au", "4f", 0.2877, 0.2877, 0], ["Sn", "8i", 0.1679, 0.5828, 0]]}}, "values": {"formation_energy_eV_per_atom": -0.342, "energy_above_hull_meV_per_atom": 116, "cohesive_energy_eV_per_atom": 3.47, "band_gap_eV": 0.0, "states_at_fermi_level_per_eV_per_atom": 0.48, "unenhanced_sommerfeld_coefficient_mJ_per_K2_per_mol_of_atoms": 1.12, "density_g_per_cm3": 9.0, "volume_Å3_per_atom": 26.51, "magnetic_order": "none", "formation_energy_with_spin_orbit_eV_per_atom": -0.344, "band_gap_with_spin_orbit_eV": 0.0, "states_at_fermi_level_with_spin_orbit_per_eV_per_atom": 0.44, "dimensions_of_bonding": 3, "is_polar": false, "nearest_neighbours_Å": {"Au–Sn": 2.84, "Ba–Au": 3.57}, "neighbours": {"Ba": "6 Au (4 at 3.57 and 2 at 3.62 Å) and 12 Sn (8 at 3.81 and 4 at 4.06 Å)", "Au": "6 Sn (2 at 2.84 and 4 at 2.98 Å) and 3 Ba (2 at 3.57 and 1 at 3.62 Å)", "Sn": "3 Au (1 at 2.84 and 2 at 2.98 Å), 6 Sn (1 at 3.14, 4 at 3.33 and 1 at 3.40 Å) and 3 Ba (2 at 3.81 and 1 at 4.06 Å)"}, "lowest_mixture_of_other_formulas": [{"formula": "BaAu2Sn2", "space_group": "P4/nmm", "share_of_atoms": 0.714, "formation_energy_eV_per_atom": -0.641}, {"formula": "Sn", "share_of_atoms": 0.286}], "energy_above_that_mixture_meV_per_atom": 116}, "notes_on_the_results": {"notes": ["No moments survive from a start with parallel spins."]}, "run_times": {"relaxation_and_ground_state": ["The learned potential PET-MAD, first guess at the structure, which DFT may not use (14 atoms): 13 s on 4 vCPUs (AMD EPYC).", "r²SCAN single point, 4 runs (14 atoms): from 15 s (80 k-points, light settings) to 62 s (24 k-points, spin-polarised) on 4 vCPUs (Intel Xeon), summing to 2.2 min.", "r²SCAN relaxation, 2 runs (14 atoms): 13 s (108 k-points, 5 steps) and 23 s (224 k-points, 4 steps) on 16 vCPUs.", "r²SCAN single point with band energies (14 atoms, 108 k-points, bands at 74 k-points): 13 s on 16 vCPUs (AMD EPYC).", "r²SCAN single point with density of states (14 atoms, 64 k-points, 512-point k-mesh for the density of states): 12 s on 16 vCPUs (AMD EPYC).", "r²SCAN+SOC single point with density of states (14 atoms, 64 k-points, 512-point k-mesh for the density of states): 50 s on 16 vCPUs (Intel Xeon).", "Together these used 39 vCPU-minutes."]}}